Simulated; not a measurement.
{"material": "5 layers of WS₂, stacked as AbA CaC AcA BaB AbA", "series": ["5 layers of WS₂: the stacking changes"], "method": "Plane-wave PAW DFT in VASP, with static nuclei and a dipole correction, for a free-standing stack. It's relaxed in r²SCAN+rVV10 at 380 eV and 12×12 k-points, and again in each of rev-vdW-DF2, optB86b-vdW and LDA, on that method's own lattice. The lattice is the lone layer's. HSE06-D3(BJ) gives single points on the r²SCAN+rVV10 structures, at 350 eV and 6×6 k-points. Levels are generalised Kohn–Sham ones, on the mesh and the lines of symmetry, or for HSE06 on its mesh and at the main method's edges and valleys. Spin–orbit coupling is left out unless it's named, and starts with spin were tried in r²SCAN+rVV10. Each layer's type of structure is assumed, and it may never have been made in that form. The stacking is chosen, and keeps its threefold symmetry. It needn't be the lowest. The FFT grids are set by hand, so that compared runs share them, and VASP warns wherever one is under its accurate size.", "definitions": "A stacking's letters are its planes' sites from the bottom, with capitals for the anions and a space between layers. Two layers are parallel if the sites run the same way from the first plane of each to its second. The binding energy is against the layers alone on the same lattice, per area of one interface, and a spacing is between the facing planes of atoms. The potential's step is the electrostatic potential in the vacuum above less that below, and so is positive where the dipole points up. An electron's vacuum level is that much higher below than above. The polarisation is the dipole per area, which is ε₀ times the step. The moved electrons are those that cross the middle of a gap as the layers are put together.", "known_errors": ["Against measurements, r²SCAN+rVV10's mean absolute error, as a share of their mean, is 16% for the steps of BN's and four dichalcogenides' parallel stacks of 2 to 6 layers (chiefly Wang et al., arXiv:2108.07659, and Cao et al., arXiv:2407.20303; 14 values, mostly too low; 18% in changes between like cases, with 13 of 16 the right way; mark met); 0.3% for hexagonal layers' lattice constants, against their bulk crystals' (11 values, mostly too high; 2.2% in changes between like cases, with 53 of 53 the right way; mark met); 1.6% for the distances between layers' middles, against their bulk crystals' (13 values, mostly too high; 3.4% in changes between like cases, with 67 of 67 the right way; mark met). The marks are our own, and were set beforehand.", "r²SCAN+rVV10's steps are 10% off measured ones in bilayers and 20% in thicker stacks, for BN and dichalcogenides. It puts MoS₂'s above those of WS₂, MoSe₂ and WSe₂, where the one study of all four puts it lowest.", "The LDA has no long-range dispersion. Its binding energies in an early sample of bilayers differ from r²SCAN+rVV10's by 34% (144 cases, mostly below, and 50% at worst).", "Band edges and gaps weren't checked against measurements. These methods' gaps, HSE06's included, are usually under a free layer's quasiparticle gap."], "layers": [{"layer": "WS₂", "structure": "trigonal prismatic (H)", "r²SCAN+rVV10": {"own_lattice_constant_A": 3.173, "strain_percent": 0.0, "size_of_its_own_step_V": 0.0}}], "each_layer_against_the_one_below": ["parallel", "antiparallel", "parallel", "antiparallel"], "lattice_constant_A": {"r²SCAN+rVV10": 3.173, "rev-vdW-DF2": 3.17, "optB86b-vdW": 3.168, "LDA": 3.131}, "binding_energy_meV_per_A2": {"r²SCAN+rVV10": 22.52, "LDA": 12.38}, "spacings_from_the_bottom_A": {"r²SCAN+rVV10": [3.128, 3.126, 3.118, 3.135], "rev-vdW-DF2": [3.051, 3.055, 3.05, 3.056], "optB86b-vdW": [3.068, 3.075, 3.067, 3.077], "LDA": [2.938, 2.952, 2.942, 2.949]}, "potential's_step_mV": {"r²SCAN+rVV10": 109.7, "rev-vdW-DF2": 122.4, "optB86b-vdW": 115.0, "LDA": 158.6, "HSE06-D3(BJ)": 98.3}, "methods_agree_on_its_sign": "yes", "polarisation_pC_per_m": {"r²SCAN+rVV10": 0.971, "rev-vdW-DF2": 1.084, "optB86b-vdW": 1.018, "LDA": 1.404, "HSE06-D3(BJ)": 0.87}, "rise_of_the_mean_potential_at_the_atoms_from_each_layer_to_the_next_mV": {"r²SCAN+rVV10": [60.6, 0.6, 54.8, -7.2], "rev-vdW-DF2": [68.3, 0.7, 60.6, -8.3], "rev-vdW-DF2 with spin–orbit coupling": [67.7, 0.8, 60.0, -8.3], "optB86b-vdW": [63.7, 0.7, 56.9, -7.3], "LDA": [90.1, 0.7, 78.2, -12.2], "HSE06": [54.3, 0.5, 49.2, -6.4]}, "electrons_moved_up_across_each_gap_1e12_per_cm2": {"r²SCAN+rVV10": [-1.71, 0.05, -1.69, 0.1]}, "gap_eV": {"r²SCAN+rVV10": 1.232, "rev-vdW-DF2": 1.055, "rev-vdW-DF2 with spin–orbit coupling": 0.97, "optB86b-vdW": 1.089, "LDA": 0.925, "HSE06": 1.685}, "valence_and_conduction_edges_against_the_vacuum_above_eV": {"r²SCAN+rVV10": [-5.28, -4.048], "rev-vdW-DF2": [-5.312, -4.258], "rev-vdW-DF2 with spin–orbit coupling": [-5.307, -4.337], "optB86b-vdW": [-5.286, -4.197], "LDA": [-5.218, -4.293], "HSE06": [-5.489, -3.803]}, "their_places": {"r²SCAN+rVV10": ["Γ, with 10%, 34%, 36%, 17% and 3% on the layers from the bottom", "0.53 of the way from Γ to K, with 3%, 16%, 27%, 37% and 18% on the layers from the bottom"], "rev-vdW-DF2 with spin–orbit coupling": ["Γ, with 11%, 36%, 36%, 15% and 2% on the layers from the bottom", "0.53 of the way from Γ to K, with 1%, 7%, 31%, 50% and 11% on the layers from the bottom"], "HSE06": ["Γ, with 10%, 33%, 37%, 18% and 3% on the layers from the bottom", "K, with 0%, 0%, 0%, 100% and 0% on the layers from the bottom"]}, "r²SCAN+rVV10_structure": {"cell_A": [[2.7482, -1.5867, 0.0], [2.7482, 1.5867, 0.0], [0.0, 0.0, 43.0]], "fractional_positions": {"S": "0.0000 0.0000 0.1726; 0.0000 0.0000 0.2454; 0.6667 0.6667 0.3182; 0.6667 0.6667 0.3909; 0.0000 0.0000 0.4636; 0.0000 0.0000 0.5364; 0.3333 0.3333 0.6089; 0.3333 0.3333 0.6817; 0.0000 0.0000 0.7546; 0.0000 0.0000 0.8274", "W": "0.3333 0.3333 0.2090; 0.0000 0.0000 0.3545; 0.6667 0.6667 0.5000; 0.0000 0.0000 0.6453; 0.3333 0.3333 0.7911"}}, "run_times": ["r²SCAN+rVV10 relaxation in VASP, 3 runs (3 atoms): 62 to 98 s each on 8 vCPUs (AMD EPYC).", "r²SCAN+rVV10 relaxation in VASP (15 atoms): 899 s on 16 vCPUs (Intel Xeon).", "r²SCAN+rVV10 single point and bands in VASP (15 atoms): 453 s on 32 vCPUs (AMD EPYC).", "rev-vdW-DF2 relaxation in VASP, 3 runs (3 to 15 atoms): 80 to 661 s each on 8 vCPUs (AMD EPYC).", "rev-vdW-DF2 single point and bands in VASP (15 atoms): 329 s on 16 vCPUs (AMD EPYC).", "rev-vdW-DF2 single point and bands with spin–orbit coupling in VASP (15 atoms): 1,141 s on 32 vCPUs (AMD EPYC).", "optB86b-vdW relaxation in VASP, 3 runs (3 to 15 atoms): 68 to 930 s each on 8 vCPUs (AMD EPYC).", "optB86b-vdW single point and bands in VASP (15 atoms): 308 s on 16 vCPUs (AMD EPYC).", "LDA relaxation in VASP, 3 runs (3 to 15 atoms): 35 to 1,291 s each on 8 vCPUs (AMD EPYC).", "LDA single point and bands in VASP (15 atoms): 194 s on 16 vCPUs (Intel Xeon).", "r²SCAN+rVV10 single points with spin in VASP (15 atoms): 1,161 s on 16 vCPUs (AMD EPYC).", "r²SCAN+rVV10 single points of the layers, together and alone, in VASP (15 atoms): 514 s on 16 vCPUs (Intel Xeon).", "HSE06-D3(BJ) single point in VASP (15 atoms): 1,037 s on 32 vCPUs (Intel Xeon)."]}